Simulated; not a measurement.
{"formula": "Sr3Ce2PaN6", "space_group": "C2/m", "property": "band gap", "method": {"name": "HSE06, without phonons or spin–orbit coupling", "program": "The DFT code, with its own PAW data", "known_error": "We have no test on such magnets, and in our tests on 44 magnetic insulators of 3d metals HSE06 missed the measured gap by 0.7 eV on average."}, "notes": ["HSE06 with spin–orbit coupling isn't set up here for magnets.", "Spin–orbit coupling, which is left out, splits a partly filled f shell, and may change this gap markedly.", "The remaining notes are on the crystal's structure and ground state.", "Few compounds of Pa have been made, so a missing competing phase is likelier than usual.", "r²SCAN leaves the 4f electron of trivalent Ce at the Fermi level, which can make an insulator a metal. A partly filled 4f shell has several states in r²SCAN, and a calculation can end in one that is up to 0.1 eV per atom above the lowest.", "r²SCAN can give a metal moments that are too large, or that the real one lacks, and can choose the wrong order."], "caution": "The crystal's structure or ground state is in some doubt; see the notes after the results.", "values": {"band_gap_eV": 0.48, "gap_type": null, "least_direct_gap_eV": null, "band_gap_with_spin_orbit_eV": null, "sizes_of_the_largest_moments_within_atomic_spheres_μB": {"Ce": 0.9}}, "structure": {"cell": {"a": 6.313, "b": 10.931, "c": 6.358, "beta": 109.35}, "sites": [["Sr", "2a", 0, 0, 0], ["Sr", "4g", 0, 0.3331, 0], ["Ce", "4h", 0, 0.1666, 0.5], ["Pa", "2d", 0, 0.5, 0.5], ["N", "4i", 0.2522, 0, 0.7058], ["N", "8j", 0.2271, 0.3418, 0.7068]], "relaxed_in": "r²SCAN", "starting_structure": "a calculated one from the Alexandria database"}, "ground_state": {"method": "r²SCAN", "program": "dft", "energy_above_hull_meV_per_atom": 0, "band_gap_eV": 0.0, "band_gap_with_spin_orbit_eV": 0.0, "magnetic_order": "ferromagnetic", "kind_of_order_is_decided_in_this_method": false}, "notes_on_the_results": {"notes": ["By itself the majority spin has a gap of 0.48 eV, and the minority spin one of 2.07.", "The band edges were sought over the whole zone, but the least direct gap wasn't.", "HSE06's state is the lowest that the DFT code found in a search among other orbitals, spin states and valences, in the ground state's cell and magnetic order.", "It lies 15 meV per atom below the state that HSE06 reaches without a search, which has no gap.", "Atoms of Ce whose moments are alike in size in r²SCAN, at about 0.47 μB, have from 0.02 to 0.90 μB in it.", "Its electrons have less symmetry than the structure, which wasn't relaxed in that state.", "A distortion would probably widen the gap.", "The search can miss a lower state, and doesn't try orders of the charges or orbitals that need a larger cell.", "The gap is from a k-mesh of 84 points, and changes by under 1% on one of 240.", "The remaining notes are on the crystal's structure and ground state.", "The magnetic order is undecided, since the lowest states are too close to rank with confidence.", "The ground state's Fermi level lies about 0.2 eV above a gap of about 1.2 eV, with 1 electron between them for every 12 atoms. DFT can miss strong correlation in the 5f bands of protactinium, so the real states at the Fermi level may be quite different."]}, "run_times": {"this_property": ["HSE06 single point (12 atoms, 84 k-points, spin-polarised): 75 s on 16 vCPUs (Intel Xeon).", "HSE06 search for a lower state of the electrons (12 atoms, 84 k-points, spin-polarised): 10 min on 16 vCPUs (Intel Xeon).", "HSE06 single point with a search for the band edges (12 atoms, 84 k-points, spin-polarised): 85 s on 16 vCPUs (Intel Xeon).", "HSE06 single point with a search for the band edges, on a denser k-mesh (12 atoms, 240 k-points, spin-polarised): 4.3 min on 16 vCPUs (Intel Xeon).", "Together these used 4.7 vCPU-hours."]}}